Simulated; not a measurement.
{"formula": "CaMgSe2", "space_group": "R-3m", "property": "point defect", "of": {"defect": "interstitial Ca"}, "method": {"name": "r²SCAN supercell at one k-point, searched from several starting structures in PBEsol, corrected for its size, and set against HSE06's band edges", "program": "VASP 6.6.1, with our DFT code for the band edges and the permittivity, and pydefect 0.10.1 for the correction"}, "notes": ["Charges from +2 to −2 were calculated, in a supercell of 48 atoms whose images lie 10.7 Å apart. There, at one mean-value k-point, away from Γ, VASP relaxed 13 defect structures with PBEsol, and then, with r²SCAN, the best at each charge that the defect held. A relaxation stops, often at its first step in the second functional, once it is predicted to gain under 4 meV more in the first or 8 meV in the second, and that gain is counted. One that runs out of steps may have up to 50 meV left. The size correction (after Kumagai and Oba) uses a static permittivity of 13.6 to 13.7 by axis.", "The remaining notes are on the crystal's structure and ground state.", "The gap in r²SCAN is typically 20 to 30% too narrow, by our tests."], "caution": "Some of these results are doubtful; see the notes after them.", "values": {"stable_charges": null, "transition_levels": null, "formation_energy_with_fermi_level_at_valence_band_top_eV": null, "formation_energy_with_fermi_level_in_mid_gap_eV": null}, "structure": {"cell": {"a": 4.034, "c": 19.771}, "sites": [["Ca", "3a", 0, 0, 0], ["Mg", "3b", 0, 0, 0.5], ["Se", "6c", 0, 0, 0.2433]], "relaxed_in": "r²SCAN", "starting_structure": "a calculated one from the Alexandria database"}, "ground_state": {"method": "r²SCAN", "program": "our DFT code", "energy_above_hull_meV_per_atom": 27, "magnetic_order": "none"}, "notes_on_the_results": {"notes": ["The band edges are HSE06's, by our DFT code, 3.4 eV apart. Aligned by the mean electrostatic potential, HSE06's valence-band top lies 0.31 eV below r²SCAN's, and its conduction-band bottom 0.15 eV above r²SCAN's, whose gap is 2.90 eV with the supercell's settings. Unless it is said below, a deep level stays put while those edges move, so its depth changes by that edge's shift.", "The defect's levels aren't settled, since at a charge of +1 the whole cell rearranged. Started from the same rearrangement, the perfect supercell gains nothing that matters in PBEsol, so the rearrangement is the defect's own, and reaches too far for this cell.", "The study goes on without counting those runs of the defect, so none of the numbers below is settled. As the Fermi level rises through the gap, the defect's charge goes from +2 to +1, then 0. (+2/+1) isn't settled: at a charge of +1, a state that holds its electron may be missing. (+1/0) isn't settled: at a charge of +1, a state that holds its electron may be missing. It isn't known whether the defect can turn negative.", "At a charge of +2, it has 6 Se at 2.76 to 3.06 Å and 1 Mg at 2.91 Å, and one Mg atom has moved 2.6 Å away from it.", "Formation energy, not settled: 2.01 eV with the Fermi level in mid-gap (−1.35 eV at the valence-band top and 5.22 eV or less at the conduction-band bottom), under the conditions of growth that favour the defect most, with a chemical potential, counted from the element at 0 K, of −1.70 eV for Ca, in equilibrium with elemental Mg, solid CaSe from the Materials Project and solid MgSe from the Materials Project. Under the conditions that favour it least, it costs 2.91 eV more. Where the energy is below zero, the defect would form until it had moved the Fermi level. These energies put the crystal 27 meV per atom above its competing phases of other formulas, which is within the functional's error, so it is taken as level with them, which narrows the chemical potentials' range or fixes them.", "At a charge of +1 at least one starting structure didn't settle, or rearranged the whole cell, and is left out.", "These further numbers aren't settled. Another state at a charge of +1 isn't counted, since the whole cell rearranged. If it is counted, then by r²SCAN's own states, at +2, +1, 0, −1 and −2, (+2/+1) lies 0.91 eV below the conduction-band bottom, and (+1/0) lies 1.43 eV inside the conduction band. A carrier in a wide orbital is counted from its band edge there, and moves with it from r²SCAN to HSE06. The energy of so spread an electron depends on the cell. At its one k-point, the perfect crystal's lowest empty level lies 0.39 eV above the conduction-band bottom.", "Only its likeliest places were calculated, so a lower one may have been missed. At a charge of +2 it has pushed one Mg so far that it may have taken that atom's site, and left that atom as the interstitial. The two may then cost less apart. Only the nearest neighbours are listed, so longer bonds may be left out."], "on_the_method": {"known_error": "This sort of defect wasn't checked systematically, but donors' levels deeper than 0.1 eV were 0.4 eV from measured ones on average, and anion vacancies' 0.6 eV; formation energies were 0.5 eV off for Schottky and Frenkel pairs, nearly all in halides, and a like calculation of neutral oxygen vacancies was 0.8 eV off."}}, "run_times": {"this_property": ["Our DFT code, r²SCAN single point (4 atoms, 108 k-points): 3 s on 4 vCPUs (Intel Xeon).", "Our DFT code, HSE06 single point (4 atoms, 108 k-points): 6 s on 16 vCPUs (Intel Xeon).", "Our DFT code, r²SCAN single point with band energies (4 atoms, 196 k-points, bands at 4 k-points): 4 s on 4 vCPUs (Intel Xeon).", "Our DFT code, r²SCAN DFPT Γ-point phonons, permittivity and Born charges with their ground state (4 atoms, 108 k-points, further k-points of its own for the field's response): 26 s on 4 vCPUs (AMD EPYC).", "pydefect, finite-size charge corrections, 14 runs: 2 to 4 s each on 4 vCPUs (AMD EPYC), summing to 39 s.", "Its runs, timed or not, include those on the perfect crystal, and any on an element, but not those behind its hull of competing phases."]}}